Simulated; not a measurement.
{"film": "amorphous In–Ga–Zn oxide (In:Ga:Zn = 2:3:1)", "defect": "an oxygen vacancy", "method": "Plane-wave PAW DFT in VASP 6.6.1, with the potentials In_d, Ga_d_GW, Zn, O and H, at 450 eV, in a periodic amorphous cell of about 72 metal atoms, made self-consistent at the one k-point (¼, ¼, ¼). Each run begins with a rough one in PBEsol, which in a charged cell gives a BRMIX warning, as it starts from neutral atoms. Every run is a single point at a structure that r²SCAN relaxed in our DFT code, in a cell that a learned potential had quenched. A defect's structure is a minimum from a search about one site. It needn't be the lowest there, nor its charge the stable one. The cell has one defect for about 100 O, and a uniform background cancels any charge. Its O are matched to the perfect film's by the least movement, which also names any vacant site, and a distance from the defect is from the nearest of that site and its H. The O K edge is the absorption of X-rays by one O's 1s electron, in the dipole approximation, as the mean of three polarisations. The cell is made self-consistent, without spin, with a whole 1s electron or half of one taken from that O and from the cell, in the meta-GGA r²SCAN or LAK. With that density held, the empty levels are found at four special k-points. A line's energy is its level, plus the cost in total energy of the whole hole in the same functional, plus one constant for each method, which puts crystalline ZnO's highest peak at 537.6 eV, the median of seven published spectra, which span 1.1 eV. Lines are Gaussians, 1 eV wide at half height, and there are no vibrations or excitations of a second electron. Everything is for 528 to 548 eV. The edge is where the cross-section first reaches 0.25 Mb, the mean energy is weighted by it, and a peak is a maximum that stands out by 3% of the highest. An initial-state shift is the depth of r²SCAN's 1s level with no hole, less the mean in the perfect cell. For that, the levels of the half of the atoms that lie furthest from the defect are aligned with the perfect cell's. The O is the hydroxyl's, or at a vacancy the one within 4 Å whose level the vacancy changes most, up or down. It's compared with the O at the same site of the perfect film. A film's spectrum would be the mean over all its O. The initial-state shifts aren't corrected for the charged defect's periodic images or background. In, Ga and Zn count as bonded to O within 2.65, 2.35 and 2.5 Å, and to H within 2.45, 2.2 and 2.25, and H to O within 1.3.", "film's_making": "The film is modelled by 8 cubic, periodic and stoichiometric cells of 174 atoms, with no surface and no hydrogen of their own. A learned potential cooled each from a melt, at 10 K/ps from 1,900 to 700 K, at no pressure. r²SCAN relaxed the cells to zero pressure, though a cube keeps a shear stress of about 1 GPa, and aged them: it put a vacancy (neutral, and +2) or a proton at each O, or a hydride beside each metal atom, relaxed, undid that and relaxed again, and kept any form that was over 0.04 eV lower with no O–O or metal–metal bond. A wider search can still find lower ones. A sputtered or ALD film isn't made so, and its structure may differ.", "known_errors": "At three sites in r²SCAN with a whole hole, a 3×3×3 mesh in place of the four k-points changed the cross-section by 1% on average, and moved the edge and peaks by at most 0.1 eV, though a faint peak can come or go. No larger cell was tried, and no second code has repeated a spectrum.", "lab_check": "Six measured peaks of crystalline β-Ga₂O₃, In₂O₃ and Mg(OH)₂ were compared with our nearest ones. On the scale that we had fixed beforehand, from the highest peaks of ZnO and MgO, r²SCAN's with a whole hole were 1.0 eV off on average, or 30% of the peaks' spacing, which misses our bar of 15%. That matched different peaks of MgO, so after seeing the spectra we set the scale here on ZnO alone. On it the miss is 0.5 eV (15%) with a whole hole in either functional, which is no fresh test. Half a hole does as well on the oxides, but gives no separate first peak in the hydroxide. The heights weren't checked, and we found no measured spectrum of a film like these or of a defect.", "series": "O K edges: oxygen vacancies in amorphous In–Ga–Zn oxide (In:Ga:Zn = 2:3:1)", "cell": {"name": "cell 1, site 82", "atoms_with_no_defect": "In24 Ga36 Zn12 O102", "side_Å": 13.03, "film's_density_g/cm³": 5.81}, "charge": "+2", "metals_about_the_vacant_site_in_the_perfect_film": "In2GaZn", "atoms_within_4_Å_of_the_defect_or_described_below,_by_their_numbers_in_this_cell,_xyz_in_Å": "the vacant site: 0.00 0.00 0.00; O 102: 1.52 0.02 -0.16; Ga 30: 0.73 0.37 1.51; Zn 63: 0.96 -1.79 -0.61; O 82: -1.11 -0.05 1.81; O 109: -1.47 -0.08 -1.71; In 23: -0.12 1.48 -1.86; In 14: -2.40 -0.79 0.12; O 103: -1.02 -2.57 -0.32; O 97: -1.37 2.57 -0.33; O 89: 1.07 2.09 1.95; O 91: 1.28 -0.94 2.75; O 90: 1.34 2.77 -1.18; O 84: 0.73 -2.45 -2.41; In 1: 0.24 3.48 0.60; O 136: 0.87 0.58 -3.62; O 106: 2.04 -3.20 0.29; In 12: 3.75 0.52 -0.59; In 0: -0.72 -1.39 3.53; O 167: -3.79 0.76 0.45; Ga 49: -2.28 -0.84 -3.17", "about_this_form": ["The film doesn't go back once this defect is undone, so its changes include a lasting rearrangement."], "O": "atom 102", "is": "the most changed O within 4 Å", "neighbours_(and_how_many_O_each_metal_has)": "Ga at 1.88 Å (4 O), Zn at 1.94 Å (4 O), In at 2.33 Å (5 O)", "from_the_defect_Å": 1.53, "in_the_perfect_film": "Ga at 1.84 Å (4 O), Zn at 2.02 Å (4 O), In at 2.04 Å (5 O)", "moved_from_there_Å": 1.03, "initial-state_shift_in_r²SCAN_eV": 0.6, "of_which_the_change_from_the_perfect_film_eV": 1.06, "absorption_in_the_perfect_film": {"cross-section_in_Mb_at_every_0.5_eV_from_528_eV": {"r²SCAN, whole hole": "0.00 0.00 0.00 0.00 0.00 0.01 0.06 0.17 0.38 0.62 0.86 0.99 0.91 0.82 0.84 0.75 0.60 0.50 0.48 0.52 0.54 0.52 0.53 0.57 0.60 0.59 0.53 0.46 0.42 0.43 0.48 0.52 0.55 0.55 0.50 0.47 0.46 0.45 0.45 0.46 0.47", "r²SCAN, half a hole": "0.00 0.00 0.00 0.00 0.01 0.04 0.11 0.22 0.35 0.53 0.71 0.87 0.89 0.96 1.07 0.96 0.73 0.59 0.58 0.63 0.65 0.65 0.66 0.68 0.68 0.67 0.62 0.53 0.48 0.51 0.57 0.61 0.63 0.59 0.57 0.57 0.55 0.51 0.53 0.55 0.53", "LAK, whole hole": "0.00 0.00 0.00 0.00 0.00 0.02 0.08 0.22 0.43 0.68 0.92 0.96 0.83 0.78 0.79 0.71 0.56 0.46 0.46 0.51 0.51 0.49 0.50 0.55 0.58 0.57 0.50 0.43 0.40 0.42 0.47 0.51 0.54 0.54 0.49 0.46 0.45 0.44 0.45 0.47 0.46"}, "peaks_in_eV_(and_Mb)": {"r²SCAN, whole hole": "533.5 (0.99), 540.1 (0.60), 544.2 (0.56)", "r²SCAN, half a hole": "535.0 (1.07), 539.5 (0.68), 543.9 (0.63)", "LAK, whole hole": "533.3 (0.98), 540.1 (0.58), 544.2 (0.54)"}, "edge_eV": {"r²SCAN, whole hole": 531.7, "r²SCAN, half a hole": 531.63, "LAK, whole hole": 531.59}, "mean_energy_eV": {"r²SCAN, whole hole": 539.01, "r²SCAN, half a hole": 539.21, "LAK, whole hole": 538.96}}, "absorption_with_the_defect": {"cross-section_in_Mb_at_every_0.5_eV_from_528_eV": {"r²SCAN, whole hole": "0.00 0.00 0.00 0.00 0.00 0.01 0.04 0.15 0.48 0.81 0.86 0.86 1.08 1.25 1.02 0.91 0.88 0.75 0.63 0.61 0.61 0.54 0.46 0.38 0.34 0.35 0.37 0.36 0.33 0.30 0.30 0.29 0.28 0.29 0.29 0.28 0.29 0.31 0.34 0.39 0.42", "r²SCAN, half a hole": "0.00 0.00 0.00 0.00 0.00 0.02 0.09 0.24 0.49 0.66 0.70 0.84 1.17 1.23 1.13 1.14 1.16 1.05 0.91 0.87 0.85 0.75 0.58 0.47 0.45 0.48 0.49 0.44 0.39 0.37 0.35 0.34 0.35 0.34 0.32 0.31 0.32 0.34 0.38 0.41 0.43", "LAK, whole hole": "0.00 0.00 0.00 0.00 0.00 0.01 0.05 0.18 0.53 0.84 0.87 0.88 1.13 1.24 0.98 0.86 0.82 0.71 0.59 0.59 0.59 0.51 0.43 0.36 0.33 0.33 0.35 0.35 0.31 0.29 0.29 0.29 0.28 0.29 0.29 0.28 0.30 0.32 0.35 0.40 0.43"}, "peaks_in_eV_(and_Mb)": {"r²SCAN, whole hole": "534.4 (1.26)", "r²SCAN, half a hole": "534.3 (1.25), 535.9 (1.16), 540.8 (0.49)", "LAK, whole hole": "534.3 (1.26)"}, "edge_eV": {"r²SCAN, whole hole": 531.69, "r²SCAN, half a hole": 531.51, "LAK, whole hole": 531.62}, "mean_energy_eV": {"r²SCAN, whole hole": 537.9, "r²SCAN, half a hole": 538.04, "LAK, whole hole": 537.84}}, "change_from_the_perfect_film_eV": {"edge": {"r²SCAN, whole hole": -0.02, "r²SCAN, half a hole": -0.12, "LAK, whole hole": 0.04}, "mean energy": {"r²SCAN, whole hole": -1.11, "r²SCAN, half a hole": -1.17, "LAK, whole hole": -1.11}}, "run_times": ["r²SCAN ground state, with core levels and field gradients, in VASP, 2 runs (173 to 174 atoms): 530 to 693 s each on 16 vCPUs (AMD EPYC, Intel Xeon).", "r²SCAN single point with a core hole, and its absorption at that density, in VASP, 2 runs (173 to 174 atoms): 1,715 to 3,230 s each on 16 vCPUs (AMD EPYC).", "r²SCAN single point with half a core hole, and its absorption at that density, in VASP, 2 runs (173 to 174 atoms): 2,127 to 3,290 s each on 16 vCPUs (AMD EPYC).", "LAK single point with a core hole, and its absorption at that density, in VASP, 2 runs (173 to 174 atoms): 1,936 to 3,469 s each on 16 vCPUs (AMD EPYC, Intel Xeon).", "LAK ground state, with core levels and field gradients, in VASP, 2 runs (173 to 174 atoms): 603 to 1,005 s each on 16 vCPUs (AMD EPYC)."]}